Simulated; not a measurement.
{"formula": "Ca3Si2O6(OH)2·2H2O", "space_group": "Cc", "property": "electric field gradients and quadrupole couplings", "method": {"name": "r²SCAN", "program": "dft", "known_error": "In our tests on 74 crystals, 83 quadrupole couplings of various elements lay typically 10% from the measured ones, and within 25% four times in five, though small ones can be far off."}, "notes": ["The gradients are for atoms at rest. Vzz is the tensor's principal value of largest size. A coupling is the size of eQVzz/h, for the isotope's tabulated quadrupole moment Q (Stone, IAEA, INDC(NDS)-0833, 2021). A site's number counts its element's sites in the structure's order.", "Our tests had no ²H. Where water or a CH₃, NH₃ or NH₄ group turns, a measured coupling is an average, and can be far smaller.", "The remaining notes are on the crystal's structure and ground state.", "The gap in r²SCAN is typically 20 to 30% too narrow, by our tests."], "caution": "Some of these results are doubtful; see the notes after them.", "structure": {"cell": {"a": 16.212, "b": 5.627, "c": 11.612, "beta": 126.37}, "sites": [["Ca", "4a", 0, 0.2004, 0], ["Ca", "4a", 0.1187, 0.2195, 0.8212], ["Ca", "4a", 0.1836, 0.2878, 0.5786], ["H", "4a", 0.2979, 0.3002, 0.1577], ["H", "4a", 0.3233, 0.1554, 0.5223], ["H", "4a", 0.3267, 0.3665, 0.054], ["H", "4a", 0.3496, 0.0225, 0.7887], ["H", "4a", 0.4063, 0.262, 0.9522], ["H", "4a", 0.4375, 0.112, 0.0852], ["Si", "4a", 0.2222, 0.2314, 0.2888], ["Si", "4a", 0.4738, 0.1974, 0.7893], ["O", "4a", 0.0345, 0.0597, 0.3691], ["O", "4a", 0.0439, 0.4772, 0.8938], ["O", "4a", 0.1499, 0.0151, 0.1834], ["O", "4a", 0.1623, 0.4801, 0.2268], ["O", "4a", 0.2459, 0.1555, 0.4454], ["O", "4a", 0.2678, 0.3591, 0.0575], ["O", "4a", 0.3308, 0.2315, 0.3107], ["O", "4a", 0.3644, 0.1945, 0.7764], ["O", "4a", 0.4368, 0.2813, 0.0546], ["O", "4a", 0.4414, 0.159, 0.6293]], "relaxed_in": "r²SCAN", "starting_structure": "a calculated one from the Materials Project"}, "values": {"sites": {"Ca1": {"Vzz_1e21_V_per_m2": 4.71, "asymmetry": 0.25, "isotope": "43Ca", "quadrupole_coupling_size_MHz": 4.65, "highest_NQR_line_MHz": 0.99}, "Ca2": {"Vzz_1e21_V_per_m2": 4.93, "asymmetry": 0.27, "isotope": "43Ca", "quadrupole_coupling_size_MHz": 4.86, "highest_NQR_line_MHz": 1.03}, "Ca3": {"Vzz_1e21_V_per_m2": -1.7, "asymmetry": 0.48, "isotope": "43Ca", "quadrupole_coupling_size_MHz": 1.68, "highest_NQR_line_MHz": 0.352}, "H1": {"Vzz_1e21_V_per_m2": 2.21, "asymmetry": 0.2, "isotope": "2H", "quadrupole_coupling_size_MHz": 0.153, "highest_NQR_line_MHz": 0.122}, "H2": {"Vzz_1e21_V_per_m2": 2.1, "asymmetry": 0.12, "isotope": "2H", "quadrupole_coupling_size_MHz": 0.145, "highest_NQR_line_MHz": 0.113}, "H3": {"Vzz_1e21_V_per_m2": 3.45, "asymmetry": 0.11, "isotope": "2H", "quadrupole_coupling_size_MHz": 0.238, "highest_NQR_line_MHz": 0.186}, "H4": {"Vzz_1e21_V_per_m2": 1.92, "asymmetry": 0.11, "isotope": "2H", "quadrupole_coupling_size_MHz": 0.133, "highest_NQR_line_MHz": 0.103}, "H5": {"Vzz_1e21_V_per_m2": 3.19, "asymmetry": 0.13, "isotope": "2H", "quadrupole_coupling_size_MHz": 0.22, "highest_NQR_line_MHz": 0.173}, "H6": {"Vzz_1e21_V_per_m2": 2.23, "asymmetry": 0.18, "isotope": "2H", "quadrupole_coupling_size_MHz": 0.154, "highest_NQR_line_MHz": 0.123}, "Si1": {"Vzz_1e21_V_per_m2": 2.5, "asymmetry": 0.54}, "Si2": {"Vzz_1e21_V_per_m2": 2.77, "asymmetry": 0.77}, "O1": {"Vzz_1e21_V_per_m2": 4.16, "asymmetry": 0.1, "Vzz_axis": "towards a neighbouring Si", "isotope": "17O", "quadrupole_coupling_size_MHz": 2.57, "highest_NQR_line_MHz": 0.771}, "O2": {"Vzz_1e21_V_per_m2": 4.04, "asymmetry": 0.19, "Vzz_axis": "towards a neighbouring Si", "isotope": "17O", "quadrupole_coupling_size_MHz": 2.5, "highest_NQR_line_MHz": 0.746}, "O3": {"Vzz_1e21_V_per_m2": 3.78, "asymmetry": 0.34, "Vzz_axis": "towards a neighbouring Si", "isotope": "17O", "quadrupole_coupling_size_MHz": 2.34, "highest_NQR_line_MHz": 0.687}, "O4": {"Vzz_1e21_V_per_m2": 3.93, "asymmetry": 0.3, "Vzz_axis": "towards a neighbouring Si", "isotope": "17O", "quadrupole_coupling_size_MHz": 2.43, "highest_NQR_line_MHz": 0.717}, "O5": {"Vzz_1e21_V_per_m2": 8.37, "asymmetry": 0.85, "Vzz_axis": "at 20° to the line to its nearest atom, an H", "isotope": "17O", "quadrupole_coupling_size_MHz": 5.18, "highest_NQR_line_MHz": 1.4}, "O6": {"Vzz_1e21_V_per_m2": -12.0, "asymmetry": 0.81, "Vzz_axis": "at 89° to the line to its nearest atom, an H", "isotope": "17O", "quadrupole_coupling_size_MHz": 7.45, "highest_NQR_line_MHz": 2.03}, "O7": {"Vzz_1e21_V_per_m2": 3.74, "asymmetry": 0.03, "Vzz_axis": "towards a neighbouring Si", "isotope": "17O", "quadrupole_coupling_size_MHz": 2.32, "highest_NQR_line_MHz": 0.695}, "O8": {"Vzz_1e21_V_per_m2": 7.84, "asymmetry": 0.69, "Vzz_axis": "at 21° to the line to its nearest atom, an H", "isotope": "17O", "quadrupole_coupling_size_MHz": 4.86, "highest_NQR_line_MHz": 1.35}, "O9": {"Vzz_1e21_V_per_m2": -11.5, "asymmetry": 0.87, "Vzz_axis": "at 89° to the line to its nearest atom, an H", "isotope": "17O", "quadrupole_coupling_size_MHz": 7.15, "highest_NQR_line_MHz": 1.93}, "O10": {"Vzz_1e21_V_per_m2": 4.19, "asymmetry": 0.03, "Vzz_axis": "at 65° to the line to its nearest atom, an H", "isotope": "17O", "quadrupole_coupling_size_MHz": 2.59, "highest_NQR_line_MHz": 0.778}}}, "ground_state": {"method": "r²SCAN", "program": "dft", "energy_above_hull_meV_per_atom": 0, "magnetic_order": "none"}, "notes_on_the_results": {"notes": ["By Löwdin's projections, O5's p orbital along the axis of Vzz holds 1.54 electrons, and the two across it 1.79 each on average; O6's p orbital along the axis of Vzz holds 1.90 electrons, and the two across it 1.58 each on average; O9's p orbital along the axis of Vzz holds 1.89 electrons, and the two across it 1.58 each on average. These counts move charge from anions to cations, so they compare only between sites with like neighbours, and to about 0.03 electron. In our tests such counts followed large changes of a gradient, but not always those of about 10%.", "Where the asymmetry is near 1, Vzz's sign and axis say little."]}, "run_times": {"this_property": ["r²SCAN single point with electric field gradients (42 atoms, 108 k-points): 18 s on 16 vCPUs (AMD EPYC).", "r²SCAN single point (42 atoms, 108 k-points): 40 s on 16 vCPUs (AMD EPYC).", "Together these used 15 vCPU-minutes."]}}